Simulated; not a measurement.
{"formula": "Hf5TaC4", "space_group": "C2/m", "property": "optical response and colour of a metal", "method": {"name": "r²SCAN", "program": "dft", "known_error": "In our tests on 21 metals, its reflectance near 633 nm missed the measured one by 4 percentage points in the median, but by 19 to 28 in copper, TiN and AuAl₂, and in an earlier test by 38 in VN."}, "notes": ["The spectrum is that of independent particles, without local fields or spin–orbit coupling. The free electrons' damping isn't calculated, but taken as 0.1 eV. The transitions between bands are smeared by 0.1 eV, and their lifetimes, which would smooth peaks and dips, are left out.", "A reflectance is a flat surface's at normal incidence, and the colour is that of its mirror reflection in daylight. They and ε are means over polarisations. The film is free-standing and has that mean ε, and the sunlight is AM1.5G. The sphere is far smaller than the wavelength, and a value for a range is a mean over photon energy.", "The lowest plasmon is taken as the first energy at which ε₁ rises through zero with an ε₂ under 2, or under 5 if that zero is sharp. The strongest peak of energy loss can lie far higher. Over 8 eV ε₁ often grazes zero, so the plasmon can be many eV wide, and another zero could have counted. Its energy hasn't been tested against measurement."], "values": {"unscreened_plasma_energy_of_free_electrons_eV": 2.92, "least_unscreened_plasma_energy_over_polarisations_eV": 2.42, "polarisation_of_plasmon_and_onset": "in the direction in which the crystal conducts best", "lowest_plasmon_eV": 21.24, "interband_onset_eV": null, "reflectance_percent": {"450 nm": 39, "550 nm": 46, "633 nm": 49, "650 nm": 49}, "permittivity_at_633_nm": {"ε1": 1.6, "ε2": 16}, "interband_ε2": {"0.5 eV": 53, "0.75 eV": 48, "1 eV": 31, "1.25 eV": 22, "1.5 eV": 19, "2 eV": 16, "3 eV": 9.8, "5 eV": 8.1}, "colour_CIELAB": {"L*": 73, "a*": 0, "b*": 8, "C*": 8}, "sunlight_absorbed_by_an_opaque_piece_percent": 48, "daylight_through_a_10_nm_film_percent": 31, "width_of_hyperbolic_range_eV": 0.0, "absorption_of_a_small_sphere_in_water_um2_per_um3": {"400 to 700 nm": 17, "700 to 1350 nm": 6.4}, "mean_interband_ε2_from_800_to_2500_nm": 33}, "structure": {"cell": {"a": 13.998, "b": 3.261, "c": 6.519, "beta": 104.08}, "sites": [["Hf", "2a", 0, 0, 0], ["Hf", "4i", 0.3352, 0, 0.653], ["Hf", "4i", 0.3346, 0, 0.1784], ["Ta", "2c", 0, 0, 0.5], ["C", "4i", 0.1665, 0, 0.5865], ["C", "4i", 0.4978, 0, 0.2533]], "relaxed_in": "r²SCAN", "starting_structure": "a calculated one from the Alexandria database"}, "ground_state": {"method": "r²SCAN", "program": "dft", "energy_above_hull_meV_per_atom": 102, "magnetic_order": "none"}, "notes_on_the_results": {"notes": ["The free electrons' plasma energy is 2.92 eV (3.5 along b, 2.7 at 46° from c and 2.4 at 32° from a). The plasmon is given for light polarised in the direction in which the crystal conducts best. That polarisation's ε₁ first rises through zero at 2.16 eV, but with an ε₂ of 11 that is too damped to count as a plasmon. The lowest zero that is sharp, or has little loss, is the plasmon at 21.24 eV.", "For light polarised in the direction in which the crystal conducts best, the ε₂ of the transitions between bands is already over 1 at 0.3 eV, the lowest energy that is looked at, so no onset is given. A clear window, in which it stays under 1 just above the plasmon, is looked for only where the plasmon lies under 5 eV.", "At 633 nm, by axis, ε is −0.39 + 14i along b, 0.40 + 15i at 6° from c and 4.8 + 19i nearly perpendicular to the bc plane.", "The absorption of a small sphere of it in water has no strong, clear peak between 0.5 and 5 eV, but rises to 47 μm² per μm³ by 5 eV. The sphere's plasmon needs ε₁ near −3.5 and a small ε₂.", "From 0.36 eV to 2.16 eV, ε₁ is negative for one polarisation and positive for another, and that is the widest of several such stretches. But to count as hyperbolic it has to be larger in size than ε₂ in both, and no such range is 0.05 eV wide. Within that stretch it comes nearest at 0.64 eV, where ε is −14 + 55i along b and 13 + 50i at 35° from a."]}, "run_times": {"this_property": ["r²SCAN single point with independent-particle optics (10 atoms, 450 k-points, 75 empty bands): 20 min on 16 vCPUs (AMD EPYC)."]}}